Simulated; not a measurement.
{"formula": "RbMg4AsP2", "space_group": "P4/mmm", "property": "effective masses", "method": {"name": "r²SCAN+rVV10 without spin–orbit coupling or phonons, as the bare bands' conductivity masses, averaged over each edge's carriers at 300 K", "program": "The DFT code and BoltzTraP2 26.3.1", "known_error": "In our tests against HSE06 with spin–orbit coupling, r²SCAN's mean masses were 8% off for the electrons of 12 semiconductors and 13% off for the holes of nine, which were mostly too light."}, "notes": ["A carrier's mass is the harmonic mean over directions.", "The distance to the next band is the least at one k-point, among the states within 0.1 eV of the edge.", "Coordinates of k are in the reciprocal axes of the conventional cell.", "The remaining notes are on the crystal's structure and ground state.", "The gap in r²SCAN+rVV10 is typically 20 to 30% too narrow, by our tests."], "values": {"electron_mass_mₑ": 0.39, "electron_masses_by_direction_mₑ": {"in the ab plane": 0.34, "along c": 0.52}, "electron_density_of_states_mass_mₑ": 0.39, "effective_density_of_conduction_states_at_300_K_per_cm3": 6e+18, "conduction_bottom_at": "M", "distance_to_the_next_conduction_band_eV": 1.26, "hole_mass_mₑ": 1.0, "hole_masses_by_direction_mₑ": {"in the ab plane": 1.3, "along c": 0.72}, "hole_density_of_states_mass_mₑ": 2.7, "effective_density_of_valence_states_at_300_K_per_cm3": 1.1e+20, "valence_top_at": "near k = (0.12, 0.12, 0)", "distance_to_the_next_valence_band_eV": 0.16}, "structure": {"cell": {"a": 4.376, "c": 10.302}, "sites": [["Rb", "1a", 0, 0, 0], ["Mg", "4i", 0, 0.5, 0.3365], ["As", "1b", 0, 0, 0.5], ["P", "2h", 0.5, 0.5, 0.2148]], "relaxed_in": "r²SCAN+rVV10", "starting_structure": "a calculated one from the Alexandria database"}, "ground_state": {"method": "r²SCAN+rVV10", "program": "dft", "energy_above_hull_meV_per_atom": 37, "magnetic_order": "none"}, "run_times": {"this_property": ["r²SCAN+rVV10 single point with band energies, 3 runs (8 atoms, 64 k-points): from 8 s (bands at 1 k-point) to 20 s (bands at 40 k-points) on 4 vCPUs (Intel Xeon), summing to 39 s.", "r²SCAN+rVV10 single point with band energies, 4 runs (8 atoms, 64 k-points): from 6 s to 9 s (both of those: bands at 320 k-points) on 16 vCPUs, summing to 32 s.", "BoltzTraP2, band interpolation and Boltzmann transport (8 atoms, 4 bands, 472 irreducible k-points): 19 s on 4 vCPUs (Intel Xeon).", "Together these used 12 vCPU-minutes."]}}